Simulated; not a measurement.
{"formula": "Cu3O2Cl2", "space_group": "P-1", "property": "relaxed structure and formation energy", "method": {"name": "r²SCAN+rVV10", "program": "dft", "known_error": "On layered crystals in our tests, it missed measured formation enthalpies by 0.08 eV per atom and volumes by 1.9% on average. Its competing phases and elements may have used any of our builds. Put on one zero, their energies agreed within 0.13 meV per atom in nine of ten, but about one magnetic run in fifty ended in another state."}, "notes": ["A learned potential took the relaxation's first steps, and DFT finished it. No distortion of lower symmetry was looked for, except any that an order of spins or orbitals brings, so the crystal may be unstable against one.", "The hull is built from a list of measured and predicted phases of these elements, in the same method. Most of those were relaxed by a learned potential and then loosely by DFT, which in a few left the potential's cell as it was.", "In our tests the cohesive energies of 22 transition metals missed by 0.4 eV per atom on average, and a compound carries its elements' errors in proportion.", "A label such as Cu1 counts that element's sites, in the structure's order.", "The formation energy is relative to fcc Cu, O₂ molecules and Cl₂ molecules.", "Our list of phases has no other structure of this formula, so none was compared.", "Its gap is called direct or indirect in the zone of the magnetic cell, which is twice as large as the crystal's primitive cell and folds its bands.", "Without a U, the gap in r²SCAN+rVV10 of a compound with moments on an open d shell can be several times too narrow.", "r²SCAN+rVV10 can choose the wrong magnetic order, or give one to a crystal that really has none."], "structure": {"cell": {"a": 3.781, "b": 5.675, "c": 5.861, "alpha": 109.96, "beta": 104.73, "gamma": 107.85}, "sites": [["Cu", "1a", 0, 0, 0], ["Cu", "2i", 0.2117, 0.5496, 0.8401], ["O", "2i", 0.228, 0.3839, 0.0801], ["Cl", "2i", 0.2338, 0.8559, 0.6554]], "relaxed_in": "r²SCAN+rVV10", "before_relaxation": {"source": "a calculated one from the Alexandria database", "space_group": "P-1", "cell": {"a": 3.806, "b": 5.776, "c": 6.026, "alpha": 107.75, "beta": 104.79, "gamma": 107.35}, "sites": [["Cu", "1a", 0, 0, 0], ["Cu", "2i", 0.2159, 0.5665, 0.8471], ["O", "2i", 0.227, 0.3818, 0.0673], ["Cl", "2i", 0.2282, 0.8491, 0.6586]]}}, "values": {"formation_energy_eV_per_atom": -0.743, "energy_above_hull_meV_per_atom": 60, "cohesive_energy_eV_per_atom": 3.7, "band_gap_eV": 0.57, "gap_is_direct": false, "least_direct_gap_eV": 0.77, "density_g_per_cm3": 4.73, "volume_Å3_per_atom": 14.72, "magnetic_order": "antiferromagnetic", "kind_of_order_is_decided_in_this_method": true, "net_moment_μB_per_formula_unit": 0.0, "dimensions_of_bonding": 3, "is_polar": false, "nearest_neighbours_Å": {"Cu–O": 1.91, "Cu–Cl": 2.33}, "neighbours": {"Cu1": "2 O at 1.91 Å (180° apart), 4 Cl (2 at 2.40 and 2 at 2.75 Å) and 2 Cu at 2.84 Å [CuO₂Cl₄ octahedron, uneven bonds, angles 83 to 97°]", "Cu2": "3 O (1 at 1.93, 1 at 1.94 and 1 at 1.95 Å), 2 Cl at 2.33 and 2.67 Å and 4 Cu (1 at 2.82, 2 at 2.84 and 1 at 2.93 Å) [1 more Cl at 3.20 Å]", "O": "4 Cu at 1.91 to 1.95 Å", "Cl": "4 Cu at 2.33 to 2.75 Å"}, "lowest_mixture_of_other_formulas": [{"formula": "CuO", "space_group": "C2/c", "share_of_atoms": 0.571, "formation_energy_eV_per_atom": -0.803, "structure_is_from": "the Materials Project"}, {"formula": "CuCl2", "space_group": "C2/m", "share_of_atoms": 0.429, "formation_energy_eV_per_atom": -0.804, "structure_is_from": "the Materials Project"}], "energy_above_that_mixture_meV_per_atom": 60}, "notes_on_the_results": {"notes": ["Through its 2 O and 4 Cl, Cu1 shares edges with 6 Cu, and corners with 6 Cu (Cu–O/Cl–Cu 127 to 130°). Through its 3 O and 2 Cl, Cu2 shares edges with 5 Cu, and corners with 5 Cu (Cu–O/Cl–Cu 127 to 154°)."]}, "run_times": {"relaxation_and_ground_state": ["The learned potential PET-MAD, first guess at the structure, which DFT may not use (7 atoms): 14 s on 4 vCPUs (AMD EPYC).", "r²SCAN+rVV10 single point, 2 runs (7 atoms): 10 s (200 k-points, light settings) and 17 s (96 k-points, spin-polarised) on 4 vCPUs (Intel Xeon).", "r²SCAN+rVV10 single point, 26 runs (spin-polarised): from 4 s (7 atoms, 200 k-points, light settings) to 31 s (14 atoms, 100 k-points, light settings) on 16 vCPUs, summing to 6.0 min.", "r²SCAN+rVV10 relaxation, 4 runs (spin-polarised): from 19 s (14 atoms, 100 k-points, 8 steps) to 49 s (7 atoms, 378 k-points, 9 steps) on 16 vCPUs (Intel Xeon), summing to 2.2 min.", "r²SCAN+rVV10 single point with band energies, 3 runs (14 atoms, 240 k-points, spin-polarised): from 24 s (bands at 30 k-points) to 40 s (bands at 359 k-points) on 16 vCPUs (Intel Xeon), summing to 93 s.", "Together these used 2.6 vCPU-hours."]}}